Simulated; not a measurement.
{"material": "amorphous Ge₀.₈Ba₀.₂O₁.₈ on GaN", "family": "amorphous insulators on GaN and silicon carbide", "design": {"channel": "GaN", "host": "Ge", "guest": "Ba", "share": 0.2, "nitrogen": 0}, "what": "one periodic stack of amorphous Ge₀.₈Ba₀.₂O₁.₈ and GaN(0001), with two interfaces", "formula": "Ba8Ga120Ge32H18N120O81", "method": "Quenched from the melt with the learned potential PET-MAD, and partly relaxed in r²SCAN with the channel's inner planes held. The barriers use this stack's line-up, HSE06 edges for the channel, and dielectric-dependent PBE0 edges for the vibrating glass. The channel is two mirrored halves, whose backs are capped with hydrogen and face each other across a gap.", "check_against_measurements": {"summary": "Barriers for holes were compared with 18 photoemission values from three groups, mostly of simple oxides on GaN. A change of insulator within one group's values was 0.63 eV off, against 1.03 eV for predicting no change, but among the metal oxides alone it was hardly better than predicting no change. Barriers for electrons failed the same check (1.6 eV off, no better than no change), and oxynitrides, the interface's own dipole and the other properties are unchecked.", "properties": {"barrier for holes": {"bar": "missed, with an error in a change of 0.63 eV, where 0.5 was allowed and predicting no change gives 1.03", "least_change_taken_as_resolved": "0.65 eV"}}, "failed": {"barrier for electrons": "an error in a change of 1.63 eV, against a bar of 0.50 and 1.60 for predicting no change"}}, "known_limit": "Against 12 measured cases on GaN and SiC, ten of this method's conduction edges were within about 0.8 eV, as often high as low. MgO's was about 3 eV too low, and that of an oxide of Al and Ti 1.5 eV too high. So a change in the barrier for electrons between insulators was no better than predicting none.", "caveats": ["By our own rule, a cell is partly crystallised if its cations' strongest Bragg peak is over half a perfect crystal's. Glassy ones have 0.15 to 0.4 of it, and some lie between.", "The hybrid's gaps of these glasses can miss those of real films by about 2 eV either way. Silica's is 9.9 eV against a measured 8.9 (Afanas'ev and Stesmans, 2000), and MgO's barriers on GaN are 2.3 eV for holes and 0.1 for electrons, against a measured 1.2 and 2.8 (Supardan and colleagues, 2019)."], "quench_ps": 13.8, "partly_crystallised": false, "strongest_bragg_peak_of_the_cations": 0.237, "barriers_ev": {"electrons": 1.376, "holes": 1.483}, "r2scan_gap_at_one_k_point_ev": 1.982, "largest_force_left_ev_angstrom": 0.108, "structure_from_learned_potential": {"lattice_angstrom": [[9.567, 5.524, 0.0], [-9.567, 5.524, 0.0], [0.0, 0.0, 47.49]], "sites_fractional": [["Ga", 0.9998, 0.5001, 0.5884], ["Ga", 0.1621, 0.832, 0.5887], ["Ga", 0.9904, 0.9851, 0.592], ["Ga", 0.1666, 0.3371, 0.5907], ["Ga", 0.3314, 0.6664, 0.59], ["Ga", 0.3398, 0.1725, 0.5924], ["Ga", 0.5046, 0.5024, 0.5889], ["Ga", 0.6647, 0.8354, 0.5914], ["Ga", 0.4934, 0.9942, 0.5911], ["Ga", 0.6699, 0.3358, 0.5907], ["Ga", 0.8323, 0.6635, 0.587], ["Ga", 0.8418, 0.1716, 0.5935], ["N", 0.1667, 0.6667, 0.5761], ["N", 0.3314, 0.0032, 0.5775], ["N", 0.1637, 0.1632, 0.5806], ["N", 0.3349, 0.5012, 0.5772], ["N", 0.4972, 0.8318, 0.5768], ["N", 0.5027, 0.3342, 0.5766], ["N", 0.6677, 0.6718, 0.5766], ["N", 0.8332, 0.0016, 0.5784], ["N", 0.6666, 0.163, 0.5798], ["N", 0.8328, 0.4967, 0.5751], ["N", 0.9985, 0.8305, 0.5751], ["N", 0.0014, 0.3336, 0.5763], ["Ga", 0.1668, 0.6666, 0.5355], ["Ga", 0.3336, 0.0011, 0.5364], ["Ga", 0.1662, 0.1657, 0.5376], ["Ga", 0.3332, 0.5002, 0.5361], ["Ga", 0.4998, 0.8333, 0.5361], ["Ga", 0.5004, 0.3329, 0.536], ["Ga", 0.6666, 0.668, 0.5357], ["Ga", 0.8335, 0.0007, 0.537], ["Ga", 0.6673, 0.166, 0.5374], ["Ga", 0.833, 0.499, 0.535], ["Ga", 0.0002, 0.8337, 0.5351], ["Ga", 0.9997, 0.3326, 0.5359], ["N", 0.0, 0.5, 0.5226], ["N", 0.1667, 0.8333, 0.5226], ["N", 0.0, 0.0, 0.5226], ["N", 0.1667, 0.3333, 0.5226], ["N", 0.3333, 0.6667, 0.5226], ["N", 0.3333, 0.1667, 0.5226], ["N", 0.5, 0.5, 0.5226], ["N", 0.6667, 0.8333, 0.5226], ["N", 0.5, 0.0, 0.5226], ["N", 0.6667, 0.3333, 0.5226], ["N", 0.8333, 0.6667, 0.5226], ["N", 0.8333, 0.1667, 0.5226], ["Ga", 0.0, 0.5, 0.4814], ["Ga", 0.1667, 0.8333, 0.4814], ["Ga", 0.0, 0.0, 0.4814], ["Ga", 0.1667, 0.3333, 0.4814], ["Ga", 0.3333, 0.6667, 0.4814], ["Ga", 0.3333, 0.1667, 0.4814], ["Ga", 0.5, 0.5, 0.4814], ["Ga", 0.6667, 0.8333, 0.4814], ["Ga", 0.5, 0.0, 0.4814], ["Ga", 0.6667, 0.3333, 0.4814], ["Ga", 0.8333, 0.6667, 0.4814], ["Ga", 0.8333, 0.1667, 0.4814], ["N", 0.1667, 0.6667, 0.468], ["N", 0.3333, 1.0, 0.468], ["N", 0.1667, 0.1667, 0.468], ["N", 0.3333, 0.5, 0.468], ["N", 0.5, 0.8333, 0.468], ["N", 0.5, 0.3333, 0.468], ["N", 0.6667, 0.6667, 0.468], ["N", 0.8333, 1.0, 0.468], ["N", 0.6667, 0.1667, 0.468], ["N", 0.8333, 0.5, 0.468], ["N", 0.0, 0.8333, 0.468], ["N", 1.0, 0.3333, 0.468], ["Ga", 0.1667, 0.6667, 0.4267], ["Ga", 0.3333, 1.0, 0.4267], ["Ga", 0.1667, 0.1667, 0.4267], ["Ga", 0.3333, 0.5, 0.4267], ["Ga", 0.5, 0.8333, 0.4267], ["Ga", 0.5, 0.3333, 0.4267], ["Ga", 0.6667, 0.6667, 0.4267], ["Ga", 0.8333, 1.0, 0.4267], ["Ga", 0.6667, 0.1667, 0.4267], ["Ga", 0.8333, 0.5, 0.4267], ["Ga", 0.0, 0.8333, 0.4267], ["Ga", 1.0, 0.3333, 0.4267], ["N", 0.0, 0.5, 0.4133], ["N", 0.1667, 0.8333, 0.4133], ["N", 0.0, 0.0, 0.4133], ["N", 0.1667, 0.3333, 0.4133], ["N", 0.3333, 0.6667, 0.4133], ["N", 0.3333, 0.1667, 0.4133], ["N", 0.5, 0.5, 0.4133], ["N", 0.6667, 0.8333, 0.4133], ["N", 0.5, 0.0, 0.4133], ["N", 0.6667, 0.3333, 0.4133], ["N", 0.8333, 0.6667, 0.4133], ["N", 0.8333, 0.1667, 0.4133], ["Ga", 0.0, 0.5, 0.3721], ["Ga", 0.1667, 0.8333, 0.3721], ["Ga", 0.0, 0.0, 0.3721], ["Ga", 0.1667, 0.3333, 0.3721], ["Ga", 0.3333, 0.6667, 0.3721], ["Ga", 0.3333, 0.1667, 0.3721], ["Ga", 0.5, 0.5, 0.3721], ["Ga", 0.6667, 0.8333, 0.3721], ["Ga", 0.5, 0.0, 0.3721], ["Ga", 0.6667, 0.3333, 0.3721], ["Ga", 0.8333, 0.6667, 0.3721], ["Ga", 0.8333, 0.1667, 0.3721], ["N", 0.1667, 0.6667, 0.3586], ["N", 0.3333, 1.0, 0.3586], ["N", 0.1667, 0.1667, 0.3586], ["N", 0.3333, 0.5, 0.3586], ["N", 0.5, 0.8333, 0.3586], ["N", 0.5, 0.3333, 0.3586], ["N", 0.6667, 0.6667, 0.3586], ["N", 0.8333, 1.0, 0.3586], ["N", 0.6667, 0.1667, 0.3586], ["N", 0.8333, 0.5, 0.3586], ["N", 0.0, 0.8333, 0.3586], ["N", 1.0, 0.3333, 0.3586], ["H", 0.3333, 1.0, 0.3371], ["H", 0.1667, 0.1667, 0.3371], ["H", 0.3333, 0.5, 0.3371], ["H", 0.5, 0.8333, 0.3371], ["H", 0.6667, 0.6667, 0.3371], ["H", 0.6667, 0.1667, 0.3371], ["H", 0.8333, 0.5, 0.3371], ["H", 0.0, 0.8333, 0.3371], ["H", 1.0, 0.3333, 0.3371], ["Ga", 0.9961, 0.4938, 0.9979], ["Ga", 0.1636, 0.8285, 0.0066], ["Ga", 0.9995, 0.9981, 0.0031], ["Ga", 0.1625, 0.3264, 0.0001], ["Ga", 0.3355, 0.6584, 0.9969], ["Ga", 0.3332, 0.1651, 0.9988], ["Ga", 0.4961, 0.4911, 0.0011], ["Ga", 0.6673, 0.8298, 0.9995], ["Ga", 0.5001, 0.9954, 0.9991], ["Ga", 0.6649, 0.3274, 0.9998], ["Ga", 0.8355, 0.663, 0.0012], ["Ga", 0.8313, 0.1628, 0.9992], ["N", 0.1678, 0.6618, 0.0117], ["N", 0.3328, 0.9963, 0.0128], ["N", 0.1675, 0.1635, 0.0146], ["N", 0.3286, 0.4946, 0.0137], ["N", 0.4977, 0.8272, 0.0122], ["N", 0.499, 0.3262, 0.0139], ["N", 0.6664, 0.661, 0.0131], ["N", 0.8322, 0.9971, 0.0138], ["N", 0.6637, 0.1604, 0.0142], ["N", 0.8328, 0.4948, 0.0133], ["N", 0.9995, 0.8319, 0.0159], ["N", 0.9973, 0.3301, 0.0132], ["Ga", 0.1671, 0.6637, 0.0544], ["Ga", 0.3354, 0.0018, 0.0548], ["Ga", 0.1677, 0.1672, 0.055], ["Ga", 0.3324, 0.4994, 0.0544], ["Ga", 0.4995, 0.8324, 0.0537], ["Ga", 0.5002, 0.3322, 0.0545], ["Ga", 0.6665, 0.666, 0.0544], ["Ga", 0.8325, 0.0002, 0.0547], ["Ga", 0.6667, 0.1661, 0.0544], ["Ga", 0.8333, 0.4985, 0.0543], ["Ga", 0.999, 0.8333, 0.0564], ["Ga", 0.9994, 0.3325, 0.0541], ["N", 0.0, 0.5, 0.0682], ["N", 0.1667, 0.8333, 0.0682], ["N", 0.0, 0.0, 0.0682], ["N", 0.1667, 0.3333, 0.0682], ["N", 0.3333, 0.6667, 0.0682], ["N", 0.3333, 0.1667, 0.0682], ["N", 0.5, 0.5, 0.0682], ["N", 0.6667, 0.8333, 0.0682], ["N", 0.5, 0.0, 0.0682], ["N", 0.6667, 0.3333, 0.0682], ["N", 0.8333, 0.6667, 0.0682], ["N", 0.8333, 0.1667, 0.0682], ["Ga", 0.0, 0.5, 0.1094], ["Ga", 0.1667, 0.8333, 0.1094], ["Ga", 0.0, 0.0, 0.1094], ["Ga", 0.1667, 0.3333, 0.1094], ["Ga", 0.3333, 0.6667, 0.1094], ["Ga", 0.3333, 0.1667, 0.1094], ["Ga", 0.5, 0.5, 0.1094], ["Ga", 0.6667, 0.8333, 0.1094], ["Ga", 0.5, 0.0, 0.1094], ["Ga", 0.6667, 0.3333, 0.1094], ["Ga", 0.8333, 0.6667, 0.1094], ["Ga", 0.8333, 0.1667, 0.1094], ["N", 0.1667, 0.6667, 0.1229], ["N", 0.3333, 1.0, 0.1229], ["N", 0.1667, 0.1667, 0.1229], ["N", 0.3333, 0.5, 0.1229], ["N", 0.5, 0.8333, 0.1229], ["N", 0.5, 0.3333, 0.1229], ["N", 0.6667, 0.6667, 0.1229], ["N", 0.8333, 1.0, 0.1229], ["N", 0.6667, 0.1667, 0.1229], ["N", 0.8333, 0.5, 0.1229], ["N", 0.0, 0.8333, 0.1229], ["N", 1.0, 0.3333, 0.1229], ["Ga", 0.1667, 0.6667, 0.1641], ["Ga", 0.3333, 1.0, 0.1641], ["Ga", 0.1667, 0.1667, 0.1641], ["Ga", 0.3333, 0.5, 0.1641], ["Ga", 0.5, 0.8333, 0.1641], ["Ga", 0.5, 0.3333, 0.1641], ["Ga", 0.6667, 0.6667, 0.1641], ["Ga", 0.8333, 1.0, 0.1641], ["Ga", 0.6667, 0.1667, 0.1641], ["Ga", 0.8333, 0.5, 0.1641], ["Ga", 0.0, 0.8333, 0.1641], ["Ga", 1.0, 0.3333, 0.1641], ["N", 0.0, 0.5, 0.1775], ["N", 0.1667, 0.8333, 0.1775], ["N", 0.0, 0.0, 0.1775], ["N", 0.1667, 0.3333, 0.1775], ["N", 0.3333, 0.6667, 0.1775], ["N", 0.3333, 0.1667, 0.1775], ["N", 0.5, 0.5, 0.1775], ["N", 0.6667, 0.8333, 0.1775], ["N", 0.5, 0.0, 0.1775], ["N", 0.6667, 0.3333, 0.1775], ["N", 0.8333, 0.6667, 0.1775], ["N", 0.8333, 0.1667, 0.1775], ["Ga", 0.0, 0.5, 0.2188], ["Ga", 0.1667, 0.8333, 0.2188], ["Ga", 0.0, 0.0, 0.2188], ["Ga", 0.1667, 0.3333, 0.2188], ["Ga", 0.3333, 0.6667, 0.2188], ["Ga", 0.3333, 0.1667, 0.2188], ["Ga", 0.5, 0.5, 0.2188], ["Ga", 0.6667, 0.8333, 0.2188], ["Ga", 0.5, 0.0, 0.2188], ["Ga", 0.6667, 0.3333, 0.2188], ["Ga", 0.8333, 0.6667, 0.2188], ["Ga", 0.8333, 0.1667, 0.2188], ["N", 0.1667, 0.6667, 0.2322], ["N", 0.3333, 1.0, 0.2322], ["N", 0.1667, 0.1667, 0.2322], ["N", 0.3333, 0.5, 0.2322], ["N", 0.5, 0.8333, 0.2322], ["N", 0.5, 0.3333, 0.2322], ["N", 0.6667, 0.6667, 0.2322], ["N", 0.8333, 1.0, 0.2322], ["N", 0.6667, 0.1667, 0.2322], ["N", 0.8333, 0.5, 0.2322], ["N", 0.0, 0.8333, 0.2322], ["N", 1.0, 0.3333, 0.2322], ["H", 0.3333, 1.0, 0.2537], ["H", 0.1667, 0.1667, 0.2537], ["H", 0.3333, 0.5, 0.2537], ["H", 0.5, 0.8333, 0.2537], ["H", 0.6667, 0.6667, 0.2537], ["H", 0.6667, 0.1667, 0.2537], ["H", 0.8333, 0.5, 0.2537], ["H", 0.0, 0.8333, 0.2537], ["H", 1.0, 0.3333, 0.2537], ["Ge", 0.1617, 0.1559, 0.9482], ["Ge", 0.1481, 0.2777, 0.7661], ["O", 0.1105, 0.8415, 0.8151], ["O", 0.7826, 0.3427, 0.8669], ["Ba", 0.383, 0.8613, 0.9109], ["Ge", 0.327, 0.1537, 0.7418], ["O", 0.0112, 0.6151, 0.855], ["O", 0.5144, 0.5135, 0.6273], ["O", 0.9542, 0.3135, 0.9096], ["Ge", 0.8384, 0.4876, 0.647], ["O", 0.2943, 0.826, 0.8535], ["Ge", 0.8017, 0.2268, 0.8896], ["O", 0.4996, 0.1332, 0.8198], ["O", 0.0351, 0.4986, 0.9606], ["O", 0.3488, 0.0694, 0.8928], ["O", 0.1836, 0.6412, 0.7702], ["O", 0.9931, 0.2326, 0.6828], ["O", 0.3588, 0.6464, 0.9581], ["Ge", 0.164, 0.8647, 0.7005], ["O", 0.017, 0.9879, 0.9636], ["Ba", 0.9124, 0.565, 0.7627], ["O", 0.823, 0.6419, 0.815], ["O", 0.7297, 0.5591, 0.8674], ["O", 0.0143, 0.1841, 0.7416], ["O", 0.3273, 0.5935, 0.8191], ["O", 0.8349, 0.6377, 0.6247], ["O", 0.58, 0.6305, 0.8302], ["O", 0.76, 0.7588, 0.6696], ["O", 0.9575, 0.922, 0.629], ["Ge", 0.4092, 0.5346, 0.9413], ["O", 0.9802, 0.4847, 0.627], ["O", 0.8684, 0.8794, 0.8291], ["O", 0.425, 0.1044, 0.7629], ["O", 0.0426, 0.8876, 0.679], ["Ba", 0.1305, 0.1295, 0.6602], ["O", 0.6784, 0.1561, 0.7733], ["O", 0.8061, 0.1528, 0.9612], ["O", 0.2933, 0.8584, 0.6785], ["O", 0.5601, 0.8667, 0.8458], ["Ge", 0.2372, 0.4861, 0.8885], ["O", 0.4258, 0.3269, 0.7295], ["O", 0.3251, 0.6712, 0.7163], ["Ge", 0.5026, 0.8015, 0.7195], ["O", 0.3733, 0.2079, 0.6314], ["O", 0.6696, 0.3137, 0.9615], ["Ge", 0.971, 0.8271, 0.9442], ["O", 0.3541, 0.3505, 0.8243], ["O", 0.8066, 0.1043, 0.8669], ["O", 0.6393, 0.3871, 0.7817], ["O", 0.5837, 0.381, 0.6761], ["Ge", 0.468, 0.371, 0.6494], ["Ge", 0.2936, 0.8181, 0.6428], ["Ba", 0.5304, 0.5385, 0.7757], ["O", 0.1522, 0.382, 0.8592], ["O", 0.4555, 0.4453, 0.9644], ["Ba", 0.635, 0.1259, 0.6656], ["O", 0.1249, 0.113, 0.9124], ["O", 0.6938, 0.8301, 0.9622], ["O", 0.8836, 0.1965, 0.6316], ["O", 0.0706, 0.8894, 0.8716], ["Ge", 0.129, 0.7961, 0.8506], ["O", 0.7302, 0.7885, 0.8737], ["O", 0.4966, 0.9518, 0.7312], ["Ge", 0.6898, 0.7952, 0.927], ["O", 0.0805, 0.7545, 0.727], ["O", 0.4467, 0.9619, 0.6292], ["Ge", 0.6621, 0.162, 0.9491], ["O", 0.6426, 0.861, 0.6288], ["O", 0.6108, 0.881, 0.6887], ["O", 0.2656, 0.4434, 0.7517], ["O", 0.6491, 0.9103, 0.9077], ["O", 0.2513, 0.049, 0.712], ["O", 0.2208, 0.1692, 0.7676], ["Ge", 0.2947, 0.5103, 0.6553], ["Ge", 0.7535, 0.701, 0.844], ["O", 0.1287, 0.8661, 0.9274], ["Ge", 0.9449, 0.8193, 0.8046], ["Ba", 0.3587, 0.8667, 0.7983], ["Ge", 0.2049, 0.5621, 0.7417], ["O", 0.1335, 0.283, 0.9623], ["O", 0.507, 0.0103, 0.9601], ["Ge", 0.5651, 0.2144, 0.7886], ["O", 0.9169, 0.6874, 0.9663], ["O", 0.8555, 0.3651, 0.6706], ["Ge", 0.1754, 0.9948, 0.8995], ["O", 0.5902, 0.7554, 0.7429], ["O", 0.8968, 0.5375, 0.9116], ["Ge", 0.9959, 0.3543, 0.6528], ["O", 0.2926, 0.4156, 0.9152], ["O", 0.302, 0.1432, 0.9608], ["O", 0.3944, 0.6336, 0.8773], ["O", 0.0276, 0.438, 0.7294], ["Ge", 0.6986, 0.9254, 0.8712], ["O", 0.3325, 0.376, 0.6689], ["O", 0.1492, 0.8147, 0.6274], ["Ge", 0.4642, 0.6812, 0.8438], ["Ge", 0.2333, 0.402, 0.8255], ["Ge", 0.6166, 0.7754, 0.6603], ["Ge", 0.9132, 0.7723, 0.6522], ["Ge", 0.8621, 0.5235, 0.8751], ["O", 0.4549, 0.6378, 0.6701], ["Ge", 0.6342, 0.121, 0.738], ["O", 0.555, 0.6283, 0.9195], ["O", 0.8543, 0.8162, 0.919], ["O", 0.6136, 0.2418, 0.7172], ["Ge", 0.9583, 0.2658, 0.7167], ["O", 0.7791, 0.1401, 0.7186], ["O", 0.1466, 0.4955, 0.6716], ["Ba", 0.842, 0.8349, 0.7233], ["O", 0.1027, 0.3145, 0.7993], ["O", 0.3101, 0.6708, 0.6299], ["O", 0.1648, 0.5762, 0.9061], ["O", 0.6532, 0.1608, 0.9115], ["Ba", 0.4902, 0.281, 0.8597], ["O", 0.9075, 0.6264, 0.6713], ["O", 0.9331, 0.8265, 0.7694], ["O", 0.6807, 0.3568, 0.6293], ["Ge", 0.5921, 0.3906, 0.7135], ["O", 0.1684, 0.3748, 0.6292], ["O", 0.7064, 0.5463, 0.7283], ["Ge", 0.0064, 0.4786, 0.9255]]}, "structure_after_r2scan": {"lattice_angstrom": [[9.567, 5.524, 0.0], [-9.567, 5.524, 0.0], [0.0, 0.0, 47.49]], "sites_fractional": [["Ga", 0.0009, 0.5017, 0.5885], ["Ga", 0.1636, 0.8334, 0.5892], ["Ga", 0.9927, 0.9872, 0.5935], ["Ga", 0.167, 0.3383, 0.5912], ["Ga", 0.3328, 0.6679, 0.5902], ["Ga", 0.3402, 0.1736, 0.5925], ["Ga", 0.5059, 0.5042, 0.5889], ["Ga", 0.6656, 0.8363, 0.5913], ["Ga", 0.4963, 0.9972, 0.5909], ["Ga", 0.6711, 0.3377, 0.5908], ["Ga", 0.8337, 0.6658, 0.5878], ["Ga", 0.8425, 0.1726, 0.5935], ["N", 0.1682, 0.6682, 0.5764], ["N", 0.3328, 0.0045, 0.5776], ["N", 0.1645, 0.1647, 0.5809], ["N", 0.3357, 0.5024, 0.5775], ["N", 0.4985, 0.8332, 0.5769], ["N", 0.5036, 0.3355, 0.5768], ["N", 0.6693, 0.6731, 0.5766], ["N", 0.8354, 0.0025, 0.5788], ["N", 0.6684, 0.1657, 0.5796], ["N", 0.8341, 0.4994, 0.5754], ["N", 0.9999, 0.8329, 0.5758], ["N", 0.0026, 0.3354, 0.5764], ["Ga", 0.1669, 0.6668, 0.5357], ["Ga", 0.3336, 0.0013, 0.5365], ["Ga", 0.1659, 0.1657, 0.5377], ["Ga", 0.3332, 0.5003, 0.5362], ["Ga", 0.5, 0.8333, 0.5361], ["Ga", 0.5005, 0.333, 0.536], ["Ga", 0.667, 0.6683, 0.5358], ["Ga", 0.8341, 0.0008, 0.5373], ["Ga", 0.6675, 0.1665, 0.5373], ["Ga", 0.8332, 0.4995, 0.5352], ["Ga", 0.0003, 0.834, 0.5355], ["Ga", 0.9999, 0.3329, 0.536], ["N", 0.0, 0.5, 0.5226], ["N", 0.1667, 0.8333, 0.5226], ["N", 0.0, 0.0, 0.5226], ["N", 0.1667, 0.3333, 0.5226], ["N", 0.3333, 0.6667, 0.5226], ["N", 0.3333, 0.1667, 0.5226], ["N", 0.5, 0.5, 0.5226], ["N", 0.6667, 0.8333, 0.5226], ["N", 0.5, 0.0, 0.5226], ["N", 0.6667, 0.3333, 0.5226], ["N", 0.8333, 0.6667, 0.5226], ["N", 0.8333, 0.1667, 0.5226], ["Ga", 0.0, 0.5, 0.4814], ["Ga", 0.1667, 0.8333, 0.4814], ["Ga", 0.0, 0.0, 0.4814], ["Ga", 0.1667, 0.3333, 0.4814], ["Ga", 0.3333, 0.6667, 0.4814], ["Ga", 0.3333, 0.1667, 0.4814], ["Ga", 0.5, 0.5, 0.4814], ["Ga", 0.6667, 0.8333, 0.4814], ["Ga", 0.5, 0.0, 0.4814], ["Ga", 0.6667, 0.3333, 0.4814], ["Ga", 0.8333, 0.6667, 0.4814], ["Ga", 0.8333, 0.1667, 0.4814], ["N", 0.1667, 0.6667, 0.468], ["N", 0.3333, 1.0, 0.468], ["N", 0.1667, 0.1667, 0.468], ["N", 0.3333, 0.5, 0.468], ["N", 0.5, 0.8333, 0.468], ["N", 0.5, 0.3333, 0.468], ["N", 0.6667, 0.6667, 0.468], ["N", 0.8333, 1.0, 0.468], ["N", 0.6667, 0.1667, 0.468], ["N", 0.8333, 0.5, 0.468], ["N", 0.0, 0.8333, 0.468], ["N", 1.0, 0.3333, 0.468], ["Ga", 0.1667, 0.6667, 0.4267], ["Ga", 0.3333, 1.0, 0.4267], ["Ga", 0.1667, 0.1667, 0.4267], ["Ga", 0.3333, 0.5, 0.4267], ["Ga", 0.5, 0.8333, 0.4267], ["Ga", 0.5, 0.3333, 0.4267], ["Ga", 0.6667, 0.6667, 0.4267], ["Ga", 0.8333, 1.0, 0.4267], ["Ga", 0.6667, 0.1667, 0.4267], ["Ga", 0.8333, 0.5, 0.4267], ["Ga", 0.0, 0.8333, 0.4267], ["Ga", 1.0, 0.3333, 0.4267], ["N", 0.0, 0.5, 0.4133], ["N", 0.1667, 0.8333, 0.4133], ["N", 0.0, 0.0, 0.4133], ["N", 0.1667, 0.3333, 0.4133], ["N", 0.3333, 0.6667, 0.4133], ["N", 0.3333, 0.1667, 0.4133], ["N", 0.5, 0.5, 0.4133], ["N", 0.6667, 0.8333, 0.4133], ["N", 0.5, 0.0, 0.4133], ["N", 0.6667, 0.3333, 0.4133], ["N", 0.8333, 0.6667, 0.4133], ["N", 0.8333, 0.1667, 0.4133], ["Ga", 0.0, 0.5, 0.3721], ["Ga", 0.1667, 0.8333, 0.3721], ["Ga", 0.0, 0.0, 0.3721], ["Ga", 0.1667, 0.3333, 0.3721], ["Ga", 0.3333, 0.6667, 0.3721], ["Ga", 0.3333, 0.1667, 0.3721], ["Ga", 0.5, 0.5, 0.3721], ["Ga", 0.6667, 0.8333, 0.3721], ["Ga", 0.5, 0.0, 0.3721], ["Ga", 0.6667, 0.3333, 0.3721], ["Ga", 0.8333, 0.6667, 0.3721], ["Ga", 0.8333, 0.1667, 0.3721], ["N", 0.1667, 0.6667, 0.3586], ["N", 0.3333, 1.0, 0.3586], ["N", 0.1667, 0.1667, 0.3586], ["N", 0.3333, 0.5, 0.3586], ["N", 0.5, 0.8333, 0.3586], ["N", 0.5, 0.3333, 0.3586], ["N", 0.6667, 0.6667, 0.3586], ["N", 0.8333, 1.0, 0.3586], ["N", 0.6667, 0.1667, 0.3586], ["N", 0.8333, 0.5, 0.3586], ["N", 0.0, 0.8333, 0.3586], ["N", 1.0, 0.3333, 0.3586], ["H", 0.3333, 1.0, 0.3371], ["H", 0.1667, 0.1667, 0.3371], ["H", 0.3333, 0.5, 0.3371], ["H", 0.5, 0.8333, 0.3371], ["H", 0.6667, 0.6667, 0.3371], ["H", 0.6667, 0.1667, 0.3371], ["H", 0.8333, 0.5, 0.3371], ["H", 0.0, 0.8333, 0.3371], ["H", 1.0, 0.3333, 0.3371], ["Ga", 0.9972, 0.4981, 0.9974], ["Ga", 0.1657, 0.8319, 0.0066], ["Ga", 0.9993, 0.0001, 0.003], ["Ga", 0.163, 0.3299, 0.0004], ["Ga", 0.3363, 0.6624, 0.9973], ["Ga", 0.3324, 0.1676, 0.9988], ["Ga", 0.4953, 0.494, 0.0003], ["Ga", 0.6671, 0.833, 0.9995], ["Ga", 0.5011, 0.999, 0.9991], ["Ga", 0.6656, 0.3317, 1.0], ["Ga", 0.8344, 0.6659, 0.0007], ["Ga", 0.8313, 0.1658, 0.9989], ["N", 0.1685, 0.6646, 0.0119], ["N", 0.334, 0.0001, 0.0129], ["N", 0.1669, 0.1657, 0.0147], ["N", 0.3293, 0.4975, 0.0137], ["N", 0.4983, 0.8309, 0.0124], ["N", 0.4987, 0.3298, 0.0136], ["N", 0.6654, 0.6638, 0.0128], ["N", 0.8326, 0.0003, 0.0138], ["N", 0.6648, 0.1642, 0.0141], ["N", 0.8341, 0.4993, 0.0131], ["N", 0.0, 0.8336, 0.0153], ["N", 0.9975, 0.3339, 0.0128], ["Ga", 0.1672, 0.6639, 0.0544], ["Ga", 0.3357, 0.0024, 0.0548], ["Ga", 0.1675, 0.1675, 0.055], ["Ga", 0.3326, 0.4997, 0.0544], ["Ga", 0.4996, 0.833, 0.0538], ["Ga", 0.5001, 0.3329, 0.0544], ["Ga", 0.6661, 0.6662, 0.0542], ["Ga", 0.8325, 0.0007, 0.0546], ["Ga", 0.6668, 0.1665, 0.0545], ["Ga", 0.8335, 0.4993, 0.0542], ["Ga", 0.9988, 0.8334, 0.0561], ["Ga", 0.9992, 0.3331, 0.0539], ["N", 0.0, 0.5, 0.0682], ["N", 0.1667, 0.8333, 0.0682], ["N", 0.0, 0.0, 0.0682], ["N", 0.1667, 0.3333, 0.0682], ["N", 0.3333, 0.6667, 0.0682], ["N", 0.3333, 0.1667, 0.0682], ["N", 0.5, 0.5, 0.0682], ["N", 0.6667, 0.8333, 0.0682], ["N", 0.5, 0.0, 0.0682], ["N", 0.6667, 0.3333, 0.0682], ["N", 0.8333, 0.6667, 0.0682], ["N", 0.8333, 0.1667, 0.0682], ["Ga", 0.0, 0.5, 0.1094], ["Ga", 0.1667, 0.8333, 0.1094], ["Ga", 0.0, 0.0, 0.1094], ["Ga", 0.1667, 0.3333, 0.1094], ["Ga", 0.3333, 0.6667, 0.1094], ["Ga", 0.3333, 0.1667, 0.1094], ["Ga", 0.5, 0.5, 0.1094], ["Ga", 0.6667, 0.8333, 0.1094], ["Ga", 0.5, 0.0, 0.1094], ["Ga", 0.6667, 0.3333, 0.1094], ["Ga", 0.8333, 0.6667, 0.1094], ["Ga", 0.8333, 0.1667, 0.1094], ["N", 0.1667, 0.6667, 0.1229], ["N", 0.3333, 1.0, 0.1229], ["N", 0.1667, 0.1667, 0.1229], ["N", 0.3333, 0.5, 0.1229], ["N", 0.5, 0.8333, 0.1229], ["N", 0.5, 0.3333, 0.1229], ["N", 0.6667, 0.6667, 0.1229], ["N", 0.8333, 1.0, 0.1229], ["N", 0.6667, 0.1667, 0.1229], ["N", 0.8333, 0.5, 0.1229], ["N", 0.0, 0.8333, 0.1229], ["N", 1.0, 0.3333, 0.1229], ["Ga", 0.1667, 0.6667, 0.1641], ["Ga", 0.3333, 1.0, 0.1641], ["Ga", 0.1667, 0.1667, 0.1641], ["Ga", 0.3333, 0.5, 0.1641], ["Ga", 0.5, 0.8333, 0.1641], ["Ga", 0.5, 0.3333, 0.1641], ["Ga", 0.6667, 0.6667, 0.1641], ["Ga", 0.8333, 1.0, 0.1641], ["Ga", 0.6667, 0.1667, 0.1641], ["Ga", 0.8333, 0.5, 0.1641], ["Ga", 0.0, 0.8333, 0.1641], ["Ga", 1.0, 0.3333, 0.1641], ["N", 0.0, 0.5, 0.1775], ["N", 0.1667, 0.8333, 0.1775], ["N", 0.0, 0.0, 0.1775], ["N", 0.1667, 0.3333, 0.1775], ["N", 0.3333, 0.6667, 0.1775], ["N", 0.3333, 0.1667, 0.1775], ["N", 0.5, 0.5, 0.1775], ["N", 0.6667, 0.8333, 0.1775], ["N", 0.5, 0.0, 0.1775], ["N", 0.6667, 0.3333, 0.1775], ["N", 0.8333, 0.6667, 0.1775], ["N", 0.8333, 0.1667, 0.1775], ["Ga", 0.0, 0.5, 0.2188], ["Ga", 0.1667, 0.8333, 0.2188], ["Ga", 0.0, 0.0, 0.2188], ["Ga", 0.1667, 0.3333, 0.2188], ["Ga", 0.3333, 0.6667, 0.2188], ["Ga", 0.3333, 0.1667, 0.2188], ["Ga", 0.5, 0.5, 0.2188], ["Ga", 0.6667, 0.8333, 0.2188], ["Ga", 0.5, 0.0, 0.2188], ["Ga", 0.6667, 0.3333, 0.2188], ["Ga", 0.8333, 0.6667, 0.2188], ["Ga", 0.8333, 0.1667, 0.2188], ["N", 0.1667, 0.6667, 0.2322], ["N", 0.3333, 1.0, 0.2322], ["N", 0.1667, 0.1667, 0.2322], ["N", 0.3333, 0.5, 0.2322], ["N", 0.5, 0.8333, 0.2322], ["N", 0.5, 0.3333, 0.2322], ["N", 0.6667, 0.6667, 0.2322], ["N", 0.8333, 1.0, 0.2322], ["N", 0.6667, 0.1667, 0.2322], ["N", 0.8333, 0.5, 0.2322], ["N", 0.0, 0.8333, 0.2322], ["N", 1.0, 0.3333, 0.2322], ["H", 0.3333, 1.0, 0.2537], ["H", 0.1667, 0.1667, 0.2537], ["H", 0.3333, 0.5, 0.2537], ["H", 0.5, 0.8333, 0.2537], ["H", 0.6667, 0.6667, 0.2537], ["H", 0.6667, 0.1667, 0.2537], ["H", 0.8333, 0.5, 0.2537], ["H", 0.0, 0.8333, 0.2537], ["H", 1.0, 0.3333, 0.2537], ["Ge", 0.1591, 0.1618, 0.9483], ["Ge", 0.1572, 0.3128, 0.7649], ["O", 0.116, 0.8613, 0.8141], ["O", 0.7644, 0.3678, 0.8684], ["Ba", 0.3817, 0.8804, 0.9091], ["Ge", 0.3187, 0.1585, 0.7442], ["O", 0.0027, 0.6288, 0.8526], ["O", 0.521, 0.5184, 0.6272], ["O", 0.943, 0.3401, 0.9095], ["Ge", 0.8418, 0.491, 0.6473], ["O", 0.287, 0.8366, 0.8544], ["Ge", 0.7913, 0.252, 0.8894], ["O", 0.4966, 0.1476, 0.8215], ["O", 0.0311, 0.5239, 0.9596], ["O", 0.3393, 0.0826, 0.8916], ["O", 0.1737, 0.655, 0.7716], ["O", 0.9939, 0.2349, 0.6827], ["O", 0.3573, 0.654, 0.9585], ["Ge", 0.1705, 0.8591, 0.7015], ["O", 0.0144, 0.9938, 0.9635], ["Ba", 0.8885, 0.5589, 0.7618], ["O", 0.8237, 0.6667, 0.8103], ["O", 0.731, 0.5947, 0.8635], ["O", 0.0271, 0.2044, 0.7405], ["O", 0.3242, 0.6201, 0.8194], ["O", 0.8396, 0.6455, 0.6257], ["O", 0.5867, 0.6719, 0.8266], ["O", 0.7692, 0.776, 0.6722], ["O", 0.9721, 0.9304, 0.6314], ["Ge", 0.4085, 0.5459, 0.9408], ["O", 0.984, 0.4902, 0.6272], ["O", 0.8802, 0.909, 0.8214], ["O", 0.4199, 0.1131, 0.7648], ["O", 0.0426, 0.8806, 0.6827], ["Ba", 0.1411, 0.1305, 0.6644], ["O", 0.6785, 0.1746, 0.7749], ["O", 0.8069, 0.1621, 0.9608], ["O", 0.3074, 0.881, 0.678], ["O", 0.5522, 0.8888, 0.8474], ["Ge", 0.2359, 0.5069, 0.8881], ["O", 0.413, 0.319, 0.7265], ["O", 0.3398, 0.6941, 0.7163], ["Ge", 0.5106, 0.8285, 0.7202], ["O", 0.3737, 0.2108, 0.6316], ["O", 0.6685, 0.321, 0.9618], ["Ge", 0.9617, 0.8341, 0.9429], ["O", 0.3577, 0.3867, 0.826], ["O", 0.7978, 0.1321, 0.8664], ["O", 0.6243, 0.3983, 0.783], ["O", 0.5798, 0.376, 0.6764], ["Ge", 0.4711, 0.375, 0.649], ["Ge", 0.3031, 0.8265, 0.6429], ["Ba", 0.5219, 0.5572, 0.7735], ["O", 0.1457, 0.4068, 0.8588], ["O", 0.4564, 0.4549, 0.9632], ["Ba", 0.6351, 0.1353, 0.6671], ["O", 0.1192, 0.1239, 0.9125], ["O", 0.6908, 0.846, 0.9621], ["O", 0.8825, 0.2008, 0.6314], ["O", 0.061, 0.9006, 0.8703], ["Ge", 0.124, 0.8098, 0.8496], ["O", 0.7556, 0.8346, 0.8689], ["O", 0.5039, 0.9838, 0.7281], ["Ge", 0.687, 0.8115, 0.9269], ["O", 0.1127, 0.7179, 0.723], ["O", 0.4567, 0.9686, 0.6292], ["Ge", 0.6613, 0.1697, 0.9491], ["O", 0.649, 0.8603, 0.629], ["O", 0.6161, 0.8931, 0.6886], ["O", 0.2627, 0.4768, 0.7499], ["O", 0.6483, 0.925, 0.907], ["O", 0.2303, 0.0312, 0.7178], ["O", 0.2321, 0.2047, 0.7694], ["Ge", 0.2987, 0.517, 0.6559], ["Ge", 0.762, 0.7379, 0.839], ["O", 0.1204, 0.8753, 0.9263], ["Ge", 0.9575, 0.8394, 0.7994], ["Ba", 0.3551, 0.8762, 0.7987], ["Ge", 0.192, 0.6029, 0.7387], ["O", 0.1351, 0.2913, 0.9625], ["O", 0.5071, 0.0171, 0.9602], ["Ge", 0.5589, 0.2267, 0.7901], ["O", 0.8927, 0.6912, 0.9642], ["O", 0.8606, 0.369, 0.6706], ["Ge", 0.1656, 0.0047, 0.8983], ["O", 0.6041, 0.8003, 0.7456], ["O", 0.8997, 0.5738, 0.91], ["Ge", 0.0001, 0.3571, 0.6524], ["O", 0.2883, 0.4324, 0.9147], ["O", 0.2999, 0.1488, 0.9608], ["O", 0.3985, 0.6482, 0.8771], ["O", 0.0184, 0.4488, 0.7292], ["Ge", 0.6988, 0.952, 0.8706], ["O", 0.3368, 0.3823, 0.6685], ["O", 0.1565, 0.8193, 0.6279], ["Ge", 0.4641, 0.7037, 0.8434], ["Ge", 0.2296, 0.4287, 0.8253], ["Ge", 0.6211, 0.7818, 0.6613], ["Ge", 0.9136, 0.775, 0.6543], ["Ge", 0.8554, 0.5523, 0.8738], ["O", 0.4604, 0.6431, 0.6708], ["Ge", 0.6453, 0.144, 0.7392], ["O", 0.556, 0.643, 0.9194], ["O", 0.8508, 0.8356, 0.9176], ["O", 0.646, 0.2815, 0.7206], ["Ge", 0.9639, 0.2825, 0.7159], ["O", 0.7865, 0.1496, 0.7207], ["O", 0.1497, 0.4992, 0.6724], ["Ba", 0.851, 0.8984, 0.7247], ["O", 0.1044, 0.3391, 0.7986], ["O", 0.3157, 0.6757, 0.6305], ["O", 0.1652, 0.5988, 0.9058], ["O", 0.6452, 0.1706, 0.9118], ["Ba", 0.4803, 0.3011, 0.8595], ["O", 0.9015, 0.6245, 0.6725], ["O", 0.9634, 0.8401, 0.7637], ["O", 0.6831, 0.3618, 0.6296], ["Ge", 0.5866, 0.4016, 0.7136], ["O", 0.1687, 0.3787, 0.6297], ["O", 0.6857, 0.5608, 0.7287], ["Ge", 0.0032, 0.5079, 0.9244]]}, "definitions": "The barrier for holes is the channel's valence edge less the insulator's, and that for electrons is the insulator's conduction edge less the channel's. By our own rule, the glass's valence edge passes over one filled level for every 20 anions, which in oxides usually puts it 0.2 to 0.7 eV under the highest, and with nitrogen can put it further. Its conduction edge passes over up to as many empty levels that are spread over fewer than ten atoms.", "run_times": ["r²SCAN and HSE06 on the channel's crystal (4 atoms): 11 s on 16 vCPUs (Intel Xeon).", "melt, quench and vibrations of the glass with PET-MAD, 6 runs (112 atoms): 1,061 to 2,265 s each on 4 vCPUs (AMD EPYC, Intel Xeon).", "r²SCAN relaxation of the glass in the DFT code, 6 runs (112 atoms): 229 to 1,703 s each on 16 vCPUs (Intel Xeon).", "levels of the glass in the DFT code, once with HSE06 and twice with dielectric-dependent PBE0, 6 runs (112 atoms): 592 to 1,079 s each on 16 vCPUs (Intel Xeon).", "melt and quench of the insulator on the channel with PET-MAD, 10 runs (289 atoms): 813 to 1,792 s each on 16 vCPUs (AMD EPYC, Intel Xeon).", "r²SCAN relaxation of the stack in the DFT code, 10 runs (379 atoms): 456 to 1,455 s each on 16 vCPUs (Intel Xeon)."]}